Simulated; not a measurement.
{"property": "XPS core-level shifts at a defect", "host": "litharge-type SnO", "formula": "SnO", "space_group": "P4/nmm", "defect": "In on a site of Sn next to a vacancy of O", "symbol": "In_Sn–v_O(+1)", "charge": 1, "series": ["Core-level shifts of In in litharge-type SnO", "Core-level shifts of the host's atoms around a guest on a site of Sn next to a vacancy of O in litharge-type SnO"], "method": "Every value is calculated by DFT, and not measured, in the plane-wave PAW program VASP 6.6.1. The cell has 120 sites, on a lattice from r²SCAN in our DFT code, with one mean-value k-point, a cutoff of 410 eV and the PAW files In_d, O and Sn_d. The start is the lowest state of this charge in an earlier search of many sites, shapes and spins, in r²SCAN and HSE06. Its relaxation is in the meta-GGA r²SCAN, as a closed shell. That state's bonds, charges and core levels are used to choose at most three atoms, within 5.5 Å of the defect. On that structure, r²SCAN, the screened hybrid HSE06 and the GGA PBEsol give each one's binding energy as the difference of two total energies (ΔSCF), without and with a whole core hole. Its electron leaves the cell, the valence electrons relax, and the atoms and the other core electrons are held. The hole has no spin, and there is no spin–orbit coupling. Such an energy holds a constant of the PAW file, so only its shift is given, from a reference in the same supercell. Our own code aligns each cell with the perfect one by its far atoms' core levels, and takes out the potential of a charged defect's images, as Kumagai and Oba's point charges (Phys. Rev. B 89, 195205) in the crystal's calculated static permittivity. Bader charges are from critic2, with the smooth valence density summed in the whole density's basins, so they can differ from all-electron ones. The warm-ups start from neutral atoms' density, which in a charged cell draws a harmless warning from VASP's mixer (BRMIX).", "definitions": "A positive shift is to a higher binding energy. It's that between two peaks of one sample, with one Fermi level, in the limit of few defects. A defect that moves the Fermi level also moves all the peaks together, which isn't counted. A charged defect's own potential is counted, with no screening by free carriers or by a nearby defect of the other sign. The initial-state part is from the Kohn–Sham core level in the ground state, and the screening part is the rest, which is negative where the electrons screen the hole better than at the reference. The final state is the one that an SCF with a closed shell reached, and there are no satellites, widths or intensities. Few atoms lie beside a dilute defect, so a shift doesn't show that its peak could be seen. A small v is a vacancy.", "lab_check": "This method missed its lab check, whose mark was a mean miss of 25%. On 36 shifts of a host's atom with one or two known bonds changed, r²SCAN's mean miss was 0.63 eV, or 56% of the measured shifts' mean size (59% in HSE06 and 52% in PBEsol). Of the 34 that were measured at 0.3 eV or more, it gave 33 the right sign and 1 almost no shift, but it gave the smaller shift of Si–H in silicon the wrong sign. All are lines of O, C, Si, Ge or As, so no metal's line was checked, and none was measured at a lone defect in a bulk crystal. They are of the same bond at a surface, at an interface or in a film, where its strain, screening and charge differ. Our shift was too large in 13 of the 14 where our defect was charged (mostly O–H), and too small in 15 of the 22 where it was neutral. On 6 shifts between two forms of a guest, mostly in heavily doped or implanted samples, r²SCAN's mean miss was 2.55 eV (89%), with every sign right. Most of that miss is from two shifts in SiO₂ between forms of opposite charge, which it made about 2.5 times too large.", "known_error": "In our tests in r²SCAN, a cell about twice as large moved 35 shifts at 16 charged defects by a mean 0.02 eV (1.5% of their mean size) and at most 0.08, and 12 shifts at 6 neutral ones by a mean 0.04 eV (6%) and at most 0.15, at a deep defect in silicon. A cutoff of 600 eV with harder PAW files for the light elements moved 20 shifts by a mean 0.01 eV (0.7%). Like atoms' core levels in the perfect cells differ by up to 0.04 eV, and mostly by under 0.01, so a shift of under 0.1 eV means little. Searching 61 defects again, with three times the random moves, found a lower state at 7 of their 183 stable charges (4%).", "lines": [{"line": "In 3d", "atom": "In1", "which": "the defect's own In", "neighbours_in_r²SCAN": "3 O at 2.28 to 2.41 Å", "Bader_charge_in_r²SCAN_e": 0.76, "against": "the line of In_Sn(-1) in the same crystal", "shift_eV": {"r²SCAN": 0.54, "HSE06": 0.58, "PBEsol": 0.54}, "agreement_between_methods": "The three methods agree on the sign. They span 0.04 eV, or 7% of their mean size.", "parts_in_r²SCAN_eV": {"initial_state": 0.59, "screening": -0.05}, "alignment_and_images_included_in_r²SCAN_eV": 0.29, "reference_sites_in_r²SCAN": [{"neighbours": "4 O at 2.39 to 2.40 Å", "Bader_charge_e": 0.81}]}, {"line": "O 1s", "atom": "O7", "which": "the O whose bonds the defect changes most, or one of several such, which is on or near a site of its own, 2.4 Å from the nearest part of the defect", "neighbours_in_r²SCAN": "3 Sn at 2.15 to 2.26 Å and 1 In at 2.41 Å", "Bader_charge_in_r²SCAN_e": -1.31, "against": "the line of O in the perfect crystal", "shift_eV": {"r²SCAN": 0.03, "HSE06": 0.04, "PBEsol": 0.04}, "agreement_between_methods": "The three methods agree that it's within 0.1 eV of zero. They span 0.01 eV.", "parts_in_r²SCAN_eV": {"initial_state": 0.16, "screening": -0.13}, "alignment_and_images_included_in_r²SCAN_eV": 0.1, "reference_sites_in_r²SCAN": [{"neighbours": "4 Sn at 2.23 Å", "Bader_charge_e": -1.32}]}, {"line": "Sn 3d", "atom": "Sn3", "which": "the Sn whose bonds the defect changes most, or one of several such, which is on or near a site of its own, 2.3 Å from the nearest part of the defect", "neighbours_in_r²SCAN": "3 O at 2.14 to 2.17 Å", "Bader_charge_in_r²SCAN_e": 1.25, "against": "the line of Sn in the perfect crystal", "note": "With the hole the far atoms feel only part of the charge that they do of a hole in the perfect crystal (62% in PBEsol). So some charge may have fallen towards that hole, or another final state may lie close by, and this shift is less sure.", "shift_eV": {"r²SCAN": 0.13, "HSE06": 0.2, "PBEsol": 0.15}, "agreement_between_methods": "The three methods agree on the sign. They span 0.07 eV, or 44% of their mean size.", "parts_in_r²SCAN_eV": {"initial_state": 0.33, "screening": -0.2}, "alignment_and_images_included_in_r²SCAN_eV": 0.1, "reference_sites_in_r²SCAN": [{"neighbours": "4 O at 2.23 Å", "Bader_charge_e": 1.32}]}], "structure_in_r²SCAN": {"shape": "One In lies on a 4-fold site of Sn, with 3 O at 2.28 to 2.41 Å. A 4-fold site of O is empty, 2.37 Å from the In.", "largest_force_eV_per_Å": 0.03, "triplet_above_the_closed_shell_at_this_structure_and_k_point_eV": 0.7, "nearest_and_most_shifted_atoms": {"columns": "atom, x, y and z (Å from the defect's middle), Bader charge (e), and initial-state shift (eV; In 3d, O 1s and Sn 3d) from its own site in the perfect crystal, or for one of the defect's own atoms from its reference", "rows": ["In1 -0.970 -0.011 -0.684 +0.76 +0.59", "O2 -2.840 -0.009 0.619 -1.31 +0.04", "Sn3 2.919 0.030 -0.591 +1.25 +0.33", "O4 -0.774 1.867 0.721 -1.31 +0.11", "O5 2.632 -1.682 0.671 -1.31 +0.28", "O6 2.622 1.757 0.682 -1.31 +0.33", "O7 -0.813 -1.944 0.750 -1.31 +0.16", "Sn8 0.931 2.132 1.976 +1.25 +0.31", "Sn9 0.950 -2.123 1.961 +1.25 +0.32", "Sn10 -2.825 -1.890 -3.094 +1.32 +0.16", "Sn11 -2.799 1.900 -3.108 +1.32 +0.14", "Sn12 -2.763 1.833 1.828 +1.32 +0.10", "Sn13 -2.808 -1.864 1.804 +1.32 +0.14", "Sn14 0.972 -1.917 -3.115 +1.31 +0.04", "Sn15 0.953 1.906 -3.125 +1.31 +0.05", "Sn16 -4.740 0.016 -0.479 +1.32 +0.04", "O17 4.745 0.038 0.522 -1.31 +0.36", "O18 1.060 -3.901 0.795 -1.31 +0.35", "O19 0.965 3.927 0.819 -1.31 +0.39", "Sn20 2.811 3.847 -0.455 +1.31 +0.30"]}, "references": {"In_Sn(-1)": "One In lies on a 4-fold site of Sn, with 4 O at 2.39 to 2.40 Å."}, "primitive_cell_Å": ["3.8079 0.0000 0.0000", "0.0000 3.8079 0.0000", "0.0000 0.0000 4.9387"], "supercell_matrix": [[-1, -2, 2], [2, 1, 2], [-2, 3, 0]], "nearest_image_Å": 13}, "run_times": ["r²SCAN relaxation in VASP, with core levels and a triplet's single point, 2 runs (119 to 120 atoms): 643 to 767 s each on 16 vCPUs (AMD EPYC, Intel Xeon).", "r²SCAN relaxation of the perfect cell in VASP, with core levels (120 atoms): 358 s on 16 vCPUs (Intel Xeon).", "r²SCAN single point in VASP, and its Bader charges in critic2, 3 runs (119 to 120 atoms): 233 to 335 s each on 16 vCPUs (AMD EPYC).", "r²SCAN single points without a core hole and with each, in VASP, from a semilocal warm-up, 4 runs (119 to 120 atoms): 776 to 1,772 s each on 16 vCPUs (AMD EPYC, Intel Xeon).", "HSE06 single point without a core hole, in VASP, from a semilocal warm-up, 3 runs (119 to 120 atoms): 1,090 to 1,272 s each on 16 vCPUs (AMD EPYC).", "HSE06 single point with a core hole, in VASP, from a semilocal warm-up, 6 runs (119 to 120 atoms): 1,395 to 2,537 s each on 16 vCPUs (AMD EPYC, Intel Xeon).", "PBEsol single points without a core hole and with each, in VASP, from a semilocal warm-up, 4 runs (119 to 120 atoms): 269 to 1,232 s each on 16 vCPUs (AMD EPYC, Intel Xeon).", "PBEsol single point without a core hole, in VASP, from a semilocal warm-up (120 atoms): 191 s on 16 vCPUs (AMD EPYC)."]}